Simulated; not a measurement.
{"film": "amorphous In–Zn oxide (In:Zn = 1:5)", "defect": "one added H", "method": "Plane-wave PAW DFT in VASP 6.6.1, with the potentials In_d, Ga_d_GW, Zn, O and H, at 450 eV, in a periodic amorphous cell of about 72 metal atoms, made self-consistent at the one k-point (¼, ¼, ¼). Each run begins with a rough one in PBEsol, which in a charged cell gives a BRMIX warning, as it starts from neutral atoms. Every run is a single point at a structure that r²SCAN relaxed in our DFT code, in a cell that a learned potential had quenched. A defect's structure is a minimum from a search about one site. It needn't be the lowest there, nor its charge the stable one. The cell has one defect for about 100 O, and a uniform background cancels any charge. Its O are matched to the perfect film's by the least movement, which also names any vacant site, and a distance from the defect is from the nearest of that site and its H. r²SCAN and LAK are meta-GGAs, and HSE06 is a screened hybrid. A shift is a core electron's binding energy, as XPS sees it, less its element's mean in the perfect cell. An initial-state shift has no hole, and is that of the depth of r²SCAN's 1s level, for the metals too. A shift with the hole comes from the cost in total energy of taking an electron from one atom's O 1s, In 3d, Ga 2p or Zn 2p shell and out of the cell, while the valence electrons relax, without spin, and the atoms and the other core electrons are held. That cost less the 1s level's depth is set against its mean over eight O, or two atoms of that metal, drawn at random from the perfect cell, and the difference is added to the initial-state shift. A defect's cell is aligned with the perfect one on the levels of the half of the atoms that lie furthest from the defect. The atoms described are any hydroxyl's O, the nearest metal to any H on metal and, where electrons are trapped, the nearby metal or pair of metals whose spheres gain most s electrons in r²SCAN. Beside an H, those must also match the metals that hold the electrons in our DFT code. If that leaves no O or no metal, the most changed one is added, which is that within 4 Å whose 1s level the defect moves most, up or down. In, Ga and Zn count as bonded to O within 2.65, 2.35 and 2.5 Å, and to H within 2.45, 2.2 and 2.25, and H to O within 1.3.", "film's_making": "The film is modelled by 6 cubic, periodic and stoichiometric cells of 150 atoms, with no surface and no hydrogen of their own. A learned potential cooled each from a melt, at 30 K/ps from 1,900 to 700 K, at no pressure. Most compositions were cooled more slowly, but those like this one then tend to crystallise. 2 more of this film's cells were dropped for beginning to crystallise. r²SCAN relaxed the cells to zero pressure, though a cube keeps a shear stress of about 1 GPa, and aged them: it put a vacancy (neutral, and +2) or a proton at each O, or a hydride beside each metal atom, relaxed, undid that and relaxed again, and kept any form that was over 0.04 eV lower with no O–O or metal–metal bond. A wider search can still find lower ones. A sputtered or ALD film isn't made so, and its structure may differ.", "known_errors": "An initial-state shift can have the wrong sign beside a defect: in our first 450 or so defects, r²SCAN's hole added 0.4 to 1.0 eV at a hydroxyl, and took 0.3 to 1.0 eV from a metal with trapped electrons, 0.2 ± 0.1 from a hydride's metal and 0.1 ± 0.2 from an O beside a vacancy. Beside a charged defect that was alone, with no free carriers, the shifts would be roughly 0.2 eV higher for each positive charge and lower for each negative one, which can be 100% of them, and that isn't added. The few drawn atoms leave the zero of the shifts with a hole unsure by about 0.04 eV, or 8% of a shift of 0.5 eV. In five defects' cells, a cutoff of 600 eV or four k-points moved r²SCAN's shifts by at most 0.01 eV, or 2% of their mean size. Between gases, such shifts were within about 5% of those of PySCF with all electrons, though each metal had only two or three gases. No larger cell was tried, and no second code has repeated a film.", "lab_check": "Against hydroxyls' measured O 1s shifts in eight crystalline hydroxides and oxyhydroxides, r²SCAN's were 14% (0.16 eV) off on average, mostly too small, which passes our bar of 25%. LAK's and HSE06's were 12% off. In amorphous InGaZnO₄, ZnGa₂O₄ and ZnAl₂O₄, seven separations of O 1s from a metal's line, less the same in that metal's own oxide, were 92% (0.23 eV) off in r²SCAN, which misses that bar, though the sources themselves scatter by 0.1 to 0.3 eV. The shifts of metal–metal bonds in GaSe and InSe had the right sign and were 33% too small, but are too few for a test. No shift at a vacancy or a hydride was checked.", "series": "XPS shifts: added H atoms in amorphous In–Zn oxide (In:Zn = 1:5)", "cell": {"name": "cell 2, site 101", "atoms_with_no_defect": "In12 Zn60 O78", "side_Å": 12.24, "film's_density_g/cm³": 5.92}, "charge": "−1", "hydrogen_is": "H on metal", "atoms_within_4_Å_of_the_defect_or_described_below,_by_their_numbers_in_this_cell,_xyz_in_Å": "H 150: 0.00 0.00 0.00; Zn 41: 1.32 0.97 0.23; Zn 28: -1.53 -0.98 -0.63; O 86: 0.09 -2.04 -1.35; O 101: 0.84 -0.65 2.25; O 110: 0.10 2.49 -0.34; In 9: 0.66 -2.29 0.87; O 73: -2.43 0.73 -0.12; Zn 24: -1.33 2.06 0.92; O 122: 2.36 0.32 -1.30; Zn 63: -1.02 1.78 -1.79; O 114: -1.43 -1.97 1.24; Zn 55: 1.07 -0.65 -2.47; O 142: -0.76 0.24 -2.94; O 118: -0.73 1.46 2.71; In 11: -1.29 -0.54 2.88; O 140: 2.58 1.72 1.43; Zn 51: 1.35 1.20 2.93; O 120: 2.67 -2.38 0.07; O 149: -2.62 -1.82 -2.09; Zn 69: -3.78 -0.15 1.14", "about_this_form": ["A wider search in r²SCAN has since found a lower form at this site and charge.", "This form came from a search for H on metal, which usually isn't the lowest at this charge: in r²SCAN a hydroxyl beside a metal–metal bond is often lower."], "atoms": [{"line": "O 1s of atom 114", "is": "the most changed O within 4 Å", "neighbours_(and_how_many_O_each_metal_has)": "In at 2.10 Å (5 O), Zn at 2.12 Å (4 O), In at 2.15 Å (6 O), In at 2.18 Å (5 O)", "from_the_defect_Å": 2.73, "in_the_perfect_film": "In at 2.07 Å (5 O), In at 2.13 Å (6 O), Zn at 2.16 Å (5 O), In at 2.20 Å (6 O)", "moved_from_there_Å": 0.29, "initial-state_shift_in_r²SCAN_eV": 0.41, "of_which_the_change_from_the_perfect_film_eV": 0.52, "shift_with_the_hole_eV": {"r²SCAN": 0.37, "LAK": 0.4, "HSE06": 0.41}}, {"line": "Zn 2p of atom 41", "is": "the nearest metal to an H on metal", "neighbours": "O at 1.90, 1.96 and 2.03 Å; H at 1.66 Å; nearest metal Zn at 2.71 Å", "from_the_defect_Å": 1.66, "in_the_perfect_film": "O at 1.93, 1.94, 2.03 and 2.04 Å; nearest metal Zn at 2.67 Å", "moved_from_there_Å": 0.4, "initial-state_shift_in_r²SCAN_eV": 0.09, "of_which_the_change_from_the_perfect_film_eV": 0.29, "shift_with_the_hole_eV": {"r²SCAN": -0.36, "LAK": -0.44, "HSE06": -0.4}}], "other_atoms_within_4_Å": {"columns": "the atom (and its neighbours), its distance from the defect in Å, its initial-state shift in r²SCAN, and the change in that from the perfect film, in eV", "rows": ["Zn 28 (4 O and 1 H, was 5 O) 1.92 0.29 0.15", "O 86 (In3Zn2, was In2Zn2) 2.45 -0.21 -0.08", "O 101 (In3Zn, was In3Zn2) 2.49 -0.63 -0.34", "O 110 (InZn3) 2.51 0.19 -0.10", "In 9 (6 O) 2.54 -0.12 0.29", "O 73 (Zn5, was InZn3) 2.54 0.27 0.50", "Zn 24 (4 O, was 5 O) 2.62 0.11 0.32", "O 122 (InZn3) 2.71 0.15 0.01", "Zn 63 (5 O, was 4 O) 2.73 -0.03 -0.29", "Zn 55 (5 O) 2.77 0.00 -0.08", "O 142 (Zn4) 3.04 0.22 -0.02", "O 118 (InZn3) 3.16 -0.06 0.22", "In 11 (5 O, was 6 O) 3.20 0.06 0.24", "O 140 (Zn3, was Zn4) 3.42 -0.78 -0.27", "Zn 51 (5 O) 3.44 -0.63 -0.13", "O 120 (In3Zn) 3.58 0.06 0.07", "O 149 (InZn3) 3.82 0.22 -0.02", "Zn 69 (4 O) 3.95 0.21 -0.01"]}, "initial-state_shifts_in_r²SCAN_of_the_cell's_78_O": {"mean_change_from_the_perfect_film_of_the_11_within_4_Å_eV": 0.04, "greatest_eV": {"here": 0.57, "at_the_same_sites_in_the_perfect_film": 0.79}, "number_over_+0.8_eV": {"here": 0, "at_the_same_sites_in_the_perfect_film": 0}}, "rough_addition_to_the_shifts_beside_the_defect_if_it_were_alone,_with_no_background_or_free_carriers,_as_a_point_charge_in_the_film's_calculated_static_permittivity_eV": -0.23, "mean_seconds_for_one_hole_on_16_vCPUs,_with_the_last_two_starting_from_r²SCAN's_orbitals": {"the start in PBEsol": 135, "r²SCAN": 207, "LAK": 248, "HSE06": 1484}, "run_times": ["r²SCAN ground state, with core levels and field gradients, in VASP, 2 runs (150 to 151 atoms): 351 to 463 s each on 16 vCPUs (Intel Xeon).", "single points with a core hole in r²SCAN, then LAK, then HSE06, in VASP, 2 runs (151 atoms): 1,845 to 2,305 s each on 16 vCPUs (AMD EPYC).", "LAK ground state, with core levels and field gradients, in VASP (151 atoms): 713 s on 16 vCPUs (AMD EPYC).", "HSE06 ground state, with core levels and field gradients, in VASP (151 atoms): 3,063 s on 16 vCPUs (AMD EPYC)."]}